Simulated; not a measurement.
{"formula": "Ge2AsS2", "space_group": "C2/m", "property": "surface energy and work function", "of": {"face": "(4 0 1)", "termination": "S, with Ge at 0.20 Å beneath it as cut"}, "method": {"name": "r²SCAN+rVV10 on a slab", "program": "dft", "known_error": "In our r²SCAN tests, work functions were 0.2 eV too low on average and up to 0.7 (37 faces of 16 crystals), and five elements' mean surface energies within 21% of measurement; compounds' are untested."}, "notes": ["The surface stress is rough: in our test on one face of a metal, it went from 0.8 to 1.9 N/m with the mesh and the thickness.", "Layers, chains or molecules can stay where the learned potential left them, with forces under the limit, so the outer atoms' moves are unsure.", "The cut breaks 3.2 Ge–As (2.53 Å) and 3.2 Ge–S (2.74 Å) bonds per nm², for the two new faces together.", "The slab is bare and stoichiometric. A learned potential (PET-OMat) chose its cut and starting positions, from which r²SCAN+rVV10 relaxed it, with its middle held. A reconstruction may have been missed, and no other thickness was tried."], "caution": "Some of these results are doubtful; see the notes after them.", "values": {"surface_energy_J_per_m2": null, "work_function_eV": 4.71, "tensile_surface_stress_averaged_over_directions_N_per_m": 0.3, "outer_atoms_move_out_from_slab_middle_A": {"S": -0.71}}, "structure": {"cell": {"a": 19.172, "b": 3.482, "c": 7.141, "beta": 97.17}, "sites": [["Ge", "4i", 0.1053, 0, 0.3783], ["Ge", "4i", 0.3371, 0, 0.0869], ["As", "4i", 0.2378, 0, 0.3831], ["S", "4i", 0.0969, 0, 0.759], ["S", "4i", 0.4273, 0, 0.8272]], "relaxed_in": "r²SCAN+rVV10", "starting_structure": "a calculated one from the Alexandria database", "slab": {"atoms": 30, "thickness_A": 11.2, "surface_cell": {"a": 3.48, "b": 18.25, "gamma": 84.5}}}, "ground_state": {"method": "r²SCAN+rVV10", "program": "dft", "energy_above_hull_meV_per_atom": 197, "magnetic_order": "none"}, "notes_on_the_results": {"notes": ["Relaxed in a learned potential, the crystal would itself distort in this face's cell. That may have lowered the surface energy by up to 0.18 J/m², so it isn't given as a value. The slab's free planes may have distorted too, so its other values are less sure.", "Relaxing moves S atoms by up to 1.2 Å, so the values are of a face that has rearranged, and may no longer end as it was cut.", "The remaining notes are on the crystal's structure and ground state.", "Started from a learned potential's guess instead, DFT relaxes the crystal into another form, with space group C2/m and 22.35 Å³ per atom, which is 44 meV per atom lower, and which the energy above the hull doesn't count."]}, "run_times": {"this_property": ["The learned potential PET-OMat, first guess at the structure, which DFT may not use (10 atoms): 14 s on 4 vCPUs (AMD EPYC).", "The learned potential PET-OMat, screening and relaxations of candidate slabs, 3 runs (at most 112 atoms): from 52 s (1 face) to 6.2 min (14 faces) on 16 vCPUs (AMD EPYC), summing to 8.6 min.", "r²SCAN+rVV10 relaxation in a fixed cell, 4 runs (cell with vacuum): from 55 s (20 atoms, 66 k-points, 15 steps) to 3.8 min (60 atoms, 24 k-points, 11 steps) on 16 vCPUs (AMD EPYC), summing to 7.6 min.", "r²SCAN+rVV10 single point, 7 runs: from 20 s (20 atoms, 128 k-points, cell with vacuum) to 84 s (60 atoms, 40 k-points, cell with vacuum) on 16 vCPUs (AMD EPYC), summing to 5.3 min.", "Together these used 5.8 vCPU-hours.", "These runs were for 4 cuts of its faces together."]}}